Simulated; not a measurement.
{"formula": "LiSbBr6", "space_group": "C2/m", "property": "band gap", "method": {"name": "HSE06, without phonons or spin–orbit coupling, but for the values that name the coupling", "program": "dft", "known_error": "In our tests on 31 oxides and halides of Zn, Cd, Ga, In, Ge, Sn or Sb, HSE06's gap was nearly always narrower than the measured one, by 0.55 eV on average."}, "notes": ["The change that spin–orbit coupling makes to the gap is from HSE06 made self-consistent with it.", "Coordinates of k are in the reciprocal axes of the conventional cell."], "values": {"band_gap_eV": 1.54, "gap_type": "indirect", "valence_top_at": "zone-boundary point k = (1, 0, −0.5)", "conduction_bottom_at": "Γ", "least_direct_gap_eV": 1.62, "least_direct_gap_at": "Γ", "band_gap_with_spin_orbit_eV": 1.54, "least_direct_gap_with_spin_orbit_eV": 1.57}, "structure": {"cell": {"a": 8.462, "b": 13.144, "c": 6.679, "beta": 129.51}, "sites": [["Li", "2a", 0, 0, 0], ["Sb", "2c", 0, 0, 0.5], ["Br", "4i", 0.3169, 0, 0.5252], ["Br", "8j", 0.1593, 0.1364, 0.8576]], "relaxed_in": "r²SCAN+rVV10", "starting_structure": "a calculated one from the Alexandria database"}, "ground_state": {"method": "r²SCAN+rVV10", "program": "dft", "energy_above_hull_meV_per_atom": 36, "band_gap_eV": 0.85, "band_gap_with_spin_orbit_eV": 0.86, "magnetic_order": "none"}, "run_times": {"this_property": ["HSE06 single point with band energies (8 atoms, 60 k-points, bands at 4 k-points): 15 s on 16 vCPUs (Intel Xeon).", "HSE06 single point (8 atoms, 16 k-points): 9 s on 16 vCPUs (Intel Xeon).", "HSE06+SOC single point (8 atoms, 16 k-points): 32 s on 16 vCPUs (Intel Xeon).", "Together these used 15 vCPU-minutes."]}}